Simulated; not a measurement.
{"formula": "K2NpF6", "space_group": "Immm", "property": "relaxed structure and formation energy", "method": {"name": "r²SCAN", "program": "dft", "known_error": "On compounds of Pa to Cm in our tests, with or without rVV10, it missed over 50 measured formation enthalpies by 0.07 to 0.08 eV per atom and 147 volumes by 2.2% on average."}, "notes": ["A learned potential took the relaxation's first steps, and DFT finished it. No distortion of lower symmetry was looked for, except any that an order of spins or orbitals brings, so the crystal may be unstable against one.", "The values with spin–orbit coupling rest on a further run, with no atom moved and the spins started along c. All the others leave it out. With Pa to Cm we haven't tested the coupling's effect on the formation energy against measurement, and it can differ much between functionals and between programs.", "The hull is built from a list of measured and predicted phases of these elements, in the same method. Most of those were relaxed by a learned potential and then loosely by DFT, which in a few left the potential's cell as it was.", "In our tests the cohesive energies of Th to Cm missed by up to 1 eV per atom.", "A label such as F1 counts that element's sites, in the structure's order.", "The formation energy is relative to bcc K, α-Np and F₂ molecules.", "A partly filled 5f shell has several states in r²SCAN, and a calculation can end in one that is up to 0.1 eV per atom above the lowest, with another gap and another ranking of the magnetic orders.", "The moments on neptunium are the spins alone, without the orbital moment, which opposes the spin and is usually as large or larger. The real moments on neptunium, and their order, may be quite different, or they may vanish.", "Neptunium has no stable isotope, so this crystal is radioactive.", "r²SCAN can choose the wrong magnetic order, or give one to a crystal that really has none."], "caution": "Some of these results are doubtful; see the notes after them.", "values": {"formation_energy_eV_per_atom": -3.66, "energy_above_hull_meV_per_atom": 0, "cohesive_energy_eV_per_atom": 4.92, "band_gap_eV": 1.57, "gap_is_direct": false, "least_direct_gap_eV": 1.59, "density_g_per_cm3": 4.68, "volume_Å3_per_atom": 16.92, "magnetic_order": "ferromagnetic", "kind_of_order_is_decided_in_this_method": false, "net_moment_μB_per_formula_unit": 3.0, "formation_energy_with_spin_orbit_eV_per_atom": -3.659, "band_gap_with_spin_orbit_eV": 1.54, "dimensions_of_bonding": 3, "is_polar": false, "nearest_neighbours_Å": {"Np–F": 2.2, "K–F": 2.66}, "neighbours": {"K": "8 F (4 at 2.66, 2 at 2.71 and 2 at 2.75 Å) [distorted KF₈ cube]", "Np": "8 F (4 at 2.20 and 4 at 2.38 Å) [NpF₈ cube]", "F1": "2 Np at 2.38 Å (118° apart) and 2 K at 2.75 Å", "F2": "1 Np at 2.20 Å and 3 K (2 at 2.66 and 1 at 2.71 Å)"}, "lowest_mixture_of_other_formulas": [{"formula": "K7Np6F31", "space_group": "R3", "share_of_atoms": 0.638, "formation_energy_eV_per_atom": -3.788, "structure_is_by_analogy": true}, {"formula": "K5NpF9", "space_group": "Cmc2_1", "share_of_atoms": 0.362, "formation_energy_eV_per_atom": -3.372, "structure_is_by_analogy": true}], "energy_above_that_mixture_meV_per_atom": -22}, "structure": {"cell": {"a": 4.071, "b": 6.088, "c": 12.288}, "sites": [["K", "4i", 0, 0, 0.3322], ["Np", "2a", 0, 0, 0], ["F", "4h", 0, 0.2979, 0.5], ["F", "8l", 0, 0.223, 0.1409]], "relaxed_in": "r²SCAN", "before_relaxation": {"source": "a calculated one, made by putting other elements into a structure from the Materials Project or the Crystallography Open Database and relaxing it with the learned potential PET-OMat", "space_group": "Immm", "cell": {"a": 4.115, "b": 6.186, "c": 12.53}, "sites": [["K", "4i", 0, 0, 0.3323], ["Np", "2a", 0, 0, 0], ["F", "4h", 0, 0.3009, 0.5], ["F", "8l", 0, 0.2206, 0.139]]}}, "notes_on_the_results": {"notes": ["Through its 8 F, Np shares edges with 2 Np. That count leaves out K.", "Another structure of this formula, one built by analogy with a form of K₂ThF₆, in space group P-62m, lies 10 meV per atom above the crystal.", "The relaxed crystal is itself among the listed phases, one built by analogy with a form of K₂UF₆.", "The magnetic order is undecided, since the lowest states are too close to rank with confidence.", "The band gap is indirect, from the zone-boundary point k = (0.5, 0, 0.5) to the zone-boundary point k = (0.5, 0.5, 0). Both edges of the gap belong to the majority spin. The least direct gap within one spin lies at the zone-boundary point k = (0.5, 0.5, 0). r²SCAN puts the filled 5f levels of neptunium too high and the empty ones too low, so the real gap may be much wider than r²SCAN's, as it was by 1.5 to 2 eV in our tests of three dioxides. Here k is in the reciprocal axes of the conventional cell."]}, "run_times": {"relaxation_and_ground_state": ["r²SCAN single point, 12 runs: from 9 s (9 atoms, 60 k-points, light settings) to 51 s (9 atoms, 243 k-points, spin-polarised) on 4 vCPUs (Intel Xeon), summing to 6.0 min.", "r²SCAN single point (18 atoms, 120 k-points, spin-polarised): 14 s on 16 vCPUs (AMD EPYC).", "r²SCAN relaxation (9 atoms, 72 k-points, spin-polarised, 5 steps): 65 s on 4 vCPUs (Intel Xeon).", "r²SCAN single point with band energies (9 atoms, 240 k-points, bands at 78 k-points, spin-polarised): 12 s on 16 vCPUs (Intel Xeon).", "r²SCAN single point with band energies, 2 runs (9 atoms, spin-polarised): 39 s (48 k-points, bands at 15 k-points) and 40 s (240 k-points, bands at 31 k-points) on 4 vCPUs (Intel Xeon).", "r²SCAN+SOC single point with band energies (9 atoms, 48 k-points, bands at 15 k-points): 1.9 min on 4 vCPUs (Intel Xeon).", "Together these used 48 vCPU-minutes."]}}